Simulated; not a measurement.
{"formula": "Ba3SrBi2S", "space_group": "Immm", "property": "lattice thermal conductivity", "of": {"temperature_K": 300}, "method": {"name": "harmonic phonons by finite displacements in r²SCAN+rVV10", "program": "Our DFT code for the forces and phonopy 4.13 for the interpolation, with our own scripts for the force constants and sums", "known_error": "In our tests of r²SCAN, 11 of 136 crystals with a measured structure had an imaginary mode, and in 7 crystals whose lowest mode was at 20i to 73i cm⁻¹, VASP's lay within 9 cm⁻¹ of it."}, "notes": ["Wavevectors q are in the reciprocal axes of the conventional cell.", "The vibrations are calculated without spin–orbit coupling, which can shift them with such heavy atoms.", "The remaining notes are on the crystal's structure and ground state.", "The ground state's two gaps alone don't show whether spin–orbit coupling has inverted the bands.", "Without spin–orbit coupling, the gap in r²SCAN+rVV10 of a compound of Pb, Bi or Po can be far wider than the real one, as it is in PbTe and Bi₂Te₃.", "With spin–orbit coupling a gap in r²SCAN+rVV10 is usually too narrow, unless the bands are inverted, so it needn't be nearer the real one than the gap without."], "values": {"conductivity_W_per_m_K": null}, "structure": {"cell": {"a": 5.567, "b": 5.757, "c": 18.362}, "sites": [["Ba", "2a", 0, 0, 0], ["Ba", "4j", 0.5, 0, 0.324], ["Sr", "2c", 0.5, 0.5, 0], ["Bi", "4j", 0.5, 0, 0.1323], ["S", "2d", 0.5, 0, 0.5]], "relaxed_in": "r²SCAN+rVV10", "starting_structure": "a calculated one from the Alexandria database"}, "ground_state": {"method": "r²SCAN+rVV10", "program": "our DFT code", "energy_above_hull_meV_per_atom": 79, "magnetic_order": "none"}, "notes_on_the_results": {"notes": ["No conductivity was calculated, since the Boltzmann equation needs every phonon to be real.", "There are imaginary modes at 1 of the 5 wavevectors that were calculated. The lowest calculated mode is 32i cm⁻¹ at q = (1/2, 1/2, 0). It has 49% of its kinetic energy on Ba and 49% on Sr. Sr moves furthest. So the crystal would distort at 0 K, unless zero-point motion prevents it. Heat can make such a structure stable, which harmonic phonons can't show."]}, "run_times": {"this_property": ["Our DFT code, r²SCAN+rVV10 single point (7 atoms, 192 k-points): 21 s on 4 vCPUs (AMD EPYC).", "Our DFT code, r²SCAN+rVV10 single point, 39 runs: from 10 s (7 atoms, 192 k-points) to 37 s (14 atoms, 96 k-points) on 16 vCPUs (AMD EPYC), summing to 14 min.", "Our DFT code, r²SCAN DFPT permittivity and Born charges with their ground state (7 atoms, 72 k-points, further k-points of its own for the field's response): 46 s on 16 vCPUs (AMD EPYC).", "phonopy, phonon spectrum and thermal properties from given force constants (7 atoms): 2 s on 4 vCPUs (AMD EPYC).", "phonopy, phonon density of states from given force constants (7 atoms): 2 s on 4 vCPUs (AMD EPYC).", "Together these used 4.1 vCPU-hours."]}}